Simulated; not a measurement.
{"formula": "AgC2O2", "space_group": "P2_1/c", "property": "Seebeck coefficient against doping and temperature", "of": {"carriers": "electrons"}, "method": {"name": "Boltzmann equation at a constant relaxation time, on r²SCAN's bands with spin–orbit coupling and without rVV10", "program": "The DFT code and BoltzTraP2 26.3.1", "known_error": "In our only tests with gaps over 1 eV in r²SCAN, on three oxides and TiCoSb, whose gaps reach 2.2 eV, it fell short of all 14 measured coefficients, typically by a third. Our checks add no k-points between the lines that a note describes, so a value can occasionally be off by several times what they show, above all where many bands cross near an edge, as in a supercell."}, "notes": ["Each mass is that of one parabolic band with as many electrons and the same conductivity or Seebeck coefficient.", "The values without an axis are for grains of all orientations side by side. In so low a symmetry the axes are the conductivity's principal ones, which are found anew at each doping and temperature.", "While one sign of carrier conducts, the coefficient depends on how the relaxation time changes with energy, and not on its length. The second set of values has scattering in proportion to the density of states, which in doped crystals missed measurements by more, nearly always falling short, and sometimes had the wrong sign.", "The highest power factor is sought among the dopings of 10¹⁷ to 10²¹ per cm³ that give the coefficient the carriers' own sign, and leave the Fermi level within 0.5 eV of the gap.", "Doping only moves the Fermi level in the static crystal's bands, which is crude at 10²¹ per cm³. Phonon drag and polarons are left out, and whether the crystal can be so doped or so heated isn't calculated.", "The remaining notes are on the crystal's structure and ground state.", "r²SCAN+rVV10 puts Cu's and Ag's filled d levels too high, so such a compound's gap is typically 0.8 to 1.5 eV too narrow, and can close."], "caution": "Some of these results are doubtful; see the notes after them.", "values": {"net_doping_per_cm3": [1e+18, 1e+19, 1e+20, 1e+21], "seebeck_coefficient_microvolt_per_K": {"300 K": [-426, -234, -80, null], "600 K": [-516, -320, -140, null], "900 K": [-568, -371, -184, null]}, "seebeck_coefficient_with_scattering_by_density_of_states_microvolt_per_K": {"300 K": [-383, -193, -55, null], "600 K": [-470, -275, -104, null], "900 K": [-521, -325, -142, null]}, "seebeck_coefficient_by_axis_microvolt_per_K": {"best conducting": {"300 K": [-426, -233, -79, null], "600 K": [-516, -319, -140, null], "900 K": [-568, -371, -183, null]}, "second": {"300 K": [-426, -233, -79, null], "600 K": [-515, -319, -139, null], "900 K": [-567, -370, -182, null]}, "third": {"300 K": [-427, -235, -81, null], "600 K": [-518, -321, -142, null], "900 K": [-570, -373, -186, null]}}, "conductivity_over_relaxation_time_1e18_per_ohm_m_s": {"300 K": [0.047, 0.47, 4.6, null], "600 K": [0.047, 0.46, 4.6, null], "900 K": [0.046, 0.46, 4.5, null]}, "conductivity_over_relaxation_time_by_axis_1e18_per_ohm_m_s": {"best conducting": {"300 K": [0.055, 0.55, 5.4, null], "600 K": [0.054, 0.54, 5.3, null], "900 K": [0.053, 0.53, 5.2, null]}, "second": {"300 K": [0.046, 0.46, 4.4, null], "600 K": [0.045, 0.45, 4.4, null], "900 K": [0.044, 0.43, 4.3, null]}, "third": {"300 K": [0.041, 0.41, 4.1, null], "600 K": [0.041, 0.41, 4.0, null], "900 K": [0.04, 0.4, 4.0, null]}}, "undoped_seebeck_coefficient_microvolt_per_K": {"900 K": -735}, "undoped_seebeck_coefficient_with_scattering_by_density_of_states_microvolt_per_K": {"900 K": -914}, "undoped_seebeck_coefficient_by_axis_microvolt_per_K": {"best conducting": {"900 K": -755}, "second": {"900 K": -766}, "third": {"900 K": -677}}, "undoped_conductivity_over_relaxation_time_1e18_per_ohm_m_s": {"900 K": 0.00047}, "undoped_conductivity_over_relaxation_time_by_axis_1e18_per_ohm_m_s": {"best conducting": {"900 K": 0.00054}, "second": {"900 K": 0.00044}, "third": {"900 K": 0.00043}}, "undoped_carriers_of_each_sign_per_cm3": {"900 K": 9200000000000000.0}, "fermi_level_above_the_conduction_band_bottom_eV": {"300 K": [-0.06, 0.0, 0.13, null], "600 K": [-0.18, -0.06, 0.11, null], "900 K": [-0.32, -0.14, 0.08, null]}, "conductivity_mass_in_electron_masses": {"300 K": [0.6, 0.6, 0.61, null], "600 K": [0.61, 0.61, 0.62, null], "900 K": [0.62, 0.62, 0.63, null]}, "seebeck_mass_in_electron_masses": {"300 K": [0.59, 0.59, 0.6, null], "600 K": [0.6, 0.6, 0.6, null], "900 K": [0.6, 0.6, 0.6, null]}, "highest_power_factor_over_relaxation_time_1e10_W_per_m_K2_s": {"300 K": 3.2, "600 K": 9.0, "900 K": 16}, "doping_at_that_power_factor_per_cm3": {"300 K": 4e+19, "600 K": 1e+20, "900 K": 2e+20}, "seebeck_coefficient_at_that_power_factor_microvolt_per_K": {"300 K": -129, "600 K": -135, "900 K": -140}, "gap_of_these_bands_eV": 1.62}, "structure": {"cell": {"a": 3.283, "b": 6.534, "c": 11.193, "beta": 79.29}, "sites": [["Ag", "4e", 0.387, 0.0198, 0.3356], ["C", "4e", 0.0158, 0.5457, 0.5875], ["C", "4e", 0.1143, 0.1426, 0.0172], ["O", "4e", 0.0271, 0.6148, 0.6916], ["O", "4e", 0.2539, 0.1824, 0.53]], "relaxed_in": "r²SCAN+rVV10", "starting_structure": "a calculated one from the Materials Cloud three-dimensional crystals database, as copied in the data set Massive Atomic Diversity"}, "ground_state": {"method": "r²SCAN+rVV10", "program": "dft", "energy_above_hull_meV_per_atom": 432, "magnetic_order": "none"}, "notes_on_the_results": {"notes": ["The bands have a gap of 1.62 eV, against a gap of 1.63 eV without spin–orbit coupling.", "Within 0.3 eV of their bottom, the conduction bands have minima at Γ (one valley).", "The sums count the calculated bands' states within 1.2 eV of the band edges, with BoltzTraP2's limit on the Fermi function's argument (fd._FD_XMAX) set to 60. For the second set, our script finds the mean squared velocity at each energy in bins of 0.005 meV, on up to eight randomly shifted k-meshes.", "BoltzTraP2 interpolated the bands from 610 k-points that symmetry leaves distinct, and misses further points near the edges by about 1 meV. The crystal's lattice planes lie up to 11.0 Å apart, so each k-point near a band edge was put on a line of 12 across the zone, at right angles to those planes. As a check, the sums were repeated with lines of half as many, and with a Fourier series that is smoother from one line to the next, each time with other random shifts. That changes the given tables of Seebeck coefficients and conductivities by 5% or less, with a coefficient's size taken as at least 86 μV/K and at most 500.", "The undoped values hang on the gap, and the coefficient above all on the assumption that electrons and holes have the same relaxation time. At 900 K they hold only for a perfect crystal, since a real one's defects can outnumber so few carriers. At 300 and 600 K so few carriers cross the gap that they aren't given.", "A null Seebeck coefficient at one doping is where the Fermi level would lie over 0.5 eV beyond the gap, which wasn't calculated.", "The remaining notes are on the crystal's structure and ground state.", "The crystal's relaxation moved far from the starting structure.", "The crystal's strongest bonds, judged by their lengths, formed layers before its relaxation, and now form a three-dimensional network.", "Another structure of this formula, one from the Materials Project in space group C2/c, lies 8 meV per atom below the crystal."]}, "run_times": {"this_property": ["r²SCAN single point (20 atoms, 42 k-points): 3 s on 16 vCPUs (AMD EPYC).", "r²SCAN single point (20 atoms, 180 k-points): 21 s on 4 vCPUs (Intel Xeon 6975P-C).", "r²SCAN single point with band energies, 2 runs (20 atoms, 42 k-points): 7 s (bands at 15 k-points) and 24 s (bands at 112 k-points) on 4 vCPUs.", "r²SCAN+SOC single point with band energies, 3 runs (20 atoms, 42 k-points): from 24 s (bands at 57 k-points) to 28 s (bands at 37 k-points) on 16 vCPUs, summing to 80 s.", "r²SCAN+SOC single point with band energies, 2 runs (20 atoms, 42 k-points): 47 s (bands at 199 k-points) and 2.3 min (bands at 198 k-points) on 16 vCPUs (Intel Xeon).", "BoltzTraP2, band interpolation and Boltzmann transport, 3 runs (20 atoms, 12 bands): from 13 s (370 irreducible k-points) to 14 s (610 irreducible k-points) on 4 vCPUs (AMD EPYC), summing to 40 s.", "BoltzTraP2, band interpolation and search for valleys (20 atoms, 12 bands, 219 irreducible k-points): 3 s on 4 vCPUs (AMD EPYC).", "Together these used 78 vCPU-minutes."]}}